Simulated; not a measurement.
{"formula": "SrCu2TiS4", "space_group": "I222", "property": "infrared spectrum", "method": {"name": "r²SCAN, from the harmonic vibrations at Γ and the Born charges", "program": "dft", "known_error": "In our tests of r²SCAN on 200 measured infrared and Raman lines of 41 crystals, half of the frequencies were within 1.6% and nine in ten within 7%, soft ones worst, but no intensity was compared with a measurement."}, "notes": ["By symmetry, the optical modes are 4A, seen in Raman spectra alone; and 5B1 + 6B2 + 6B3, seen in both Raman and infrared spectra.", "Only a few kinds of bond are examined in naming a mode's motion, so it may also stretch others.", "The lines are at their harmonic, transverse frequencies, and a negative one is imaginary. Stability away from Γ wasn't calculated. Intensities are areas, averaged over directions and for a mole of the formula as it's written. A relative one has the largest as 100, and is null where symmetry forbids the line. Brackets give the direction of the field that is absorbed. Only the main shares of the kinetic energy are given.", "The remaining notes are on the crystal's structure and ground state.", "r²SCAN puts Cu's and Ag's filled d levels too high, so such a compound's gap is typically 0.6 to 1.1 eV too narrow, and can close."], "caution": "Some of these results are doubtful; see the notes after them.", "structure": {"cell": {"a": 6.069, "b": 7.102, "c": 7.888}, "sites": [["Sr", "2a", 0, 0, 0], ["Cu", "4j", 0, 0.5, 0.1592], ["Ti", "2c", 0, 0, 0.5], ["S", "8k", 0.2113, 0.1852, 0.3281]], "relaxed_in": "r²SCAN", "starting_structure": "a calculated one from the Alexandria database"}, "values": {"infrared_active_lines": 17, "strongest_line_cm-1": null, "as_calculated_for_the_unstable_structure": {"strongest_line_cm-1": 405, "its_intensity_km_per_mol": 886, "total_intensity_km_per_mol": 2986, "highest_polar_longitudinal_frequency_cm-1": 444, "lines": [{"frequency_cm-1": -53, "symmetry": "B2 (∥ b)", "relative_intensity": 8, "raman_active": true, "kinetic_energy": "Cu 77%, S 17%"}, {"frequency_cm-1": -50, "symmetry": "B3 (∥ a)", "relative_intensity": 1, "raman_active": true, "kinetic_energy": "Cu 92%"}, {"frequency_cm-1": 48, "symmetry": "B1 (∥ c)", "relative_intensity": 2, "raman_active": true, "kinetic_energy": "Cu 67%"}, {"frequency_cm-1": 65, "symmetry": "B3 (∥ a)", "relative_intensity": 3, "raman_active": true, "kinetic_energy": "Sr 60%, S 24%"}, {"frequency_cm-1": 85, "symmetry": "B2 (∥ b)", "relative_intensity": 7, "raman_active": true, "kinetic_energy": "Sr 62%, S 18%, Cu 17%"}, {"frequency_cm-1": 124, "symmetry": "B1 (∥ c)", "relative_intensity": 22, "raman_active": true, "kinetic_energy": "Sr 64%, S 24%"}, {"frequency_cm-1": 131, "symmetry": "A", "relative_intensity": null, "raman_active": true, "kinetic_energy": "Cu 99%"}, {"frequency_cm-1": 134, "symmetry": "B2 (∥ b)", "relative_intensity": 1, "raman_active": true, "kinetic_energy": "S 38%, Cu 33%, Ti 29%"}, {"frequency_cm-1": 144, "symmetry": "B3 (∥ a)", "relative_intensity": 5, "raman_active": true, "kinetic_energy": "S 70%, Sr 16%"}, {"frequency_cm-1": 152, "symmetry": "B3 (∥ a)", "relative_intensity": 4, "raman_active": true, "kinetic_energy": "S 50%, Ti 33%, Cu 17%"}, {"frequency_cm-1": 161, "symmetry": "B2 (∥ b)", "relative_intensity": 9, "raman_active": true, "kinetic_energy": "S 84%"}, {"frequency_cm-1": 162, "symmetry": "A", "relative_intensity": null, "raman_active": true, "kinetic_energy": "S 100%"}, {"frequency_cm-1": 208, "symmetry": "B1 (∥ c)", "relative_intensity": 9, "raman_active": true, "kinetic_energy": "S 80%, Ti 19%"}, {"frequency_cm-1": 269, "symmetry": "A", "relative_intensity": null, "raman_active": true, "kinetic_energy": "S 99%", "motion": "stretches Cu–S"}, {"frequency_cm-1": 299, "symmetry": "B1 (∥ c)", "relative_intensity": 2, "raman_active": true, "kinetic_energy": "S 98%", "motion": "stretches Cu–S"}, {"frequency_cm-1": 345, "symmetry": "B3 (∥ a)", "relative_intensity": 9, "raman_active": true, "kinetic_energy": "S 57%, Cu 41%", "motion": "stretches Cu–S"}, {"frequency_cm-1": 346, "symmetry": "B2 (∥ b)", "relative_intensity": 12, "raman_active": true, "kinetic_energy": "S 58%, Cu 38%", "motion": "stretches Cu–S"}, {"frequency_cm-1": 357, "symmetry": "A", "relative_intensity": null, "raman_active": true, "kinetic_energy": "S 100%", "motion": "stretches Ti–S"}, {"frequency_cm-1": 400, "symmetry": "B3 (∥ a)", "relative_intensity": 83, "raman_active": true, "kinetic_energy": "S 59%, Ti 40%", "motion": "stretches Ti–S"}, {"frequency_cm-1": 405, "symmetry": "B1 (∥ c)", "relative_intensity": 100, "raman_active": true, "kinetic_energy": "S 50%, Ti 50%", "motion": "stretches Ti–S"}, {"frequency_cm-1": 409, "symmetry": "B2 (∥ b)", "relative_intensity": 59, "raman_active": true, "kinetic_energy": "S 53%, Ti 46%", "motion": "stretches Ti–S"}]}}, "ground_state": {"method": "r²SCAN", "program": "dft", "energy_above_hull_meV_per_atom": 81, "magnetic_order": "none"}, "notes_on_the_results": {"notes": ["The second strongest line, at 400 cm⁻¹, is 83% as strong as the strongest, so a small error could make them change places. No line or strength counts as a value, since the structure is unstable.", "The Born charges, as means over directions and each element's atoms, are 2.70 for Sr, 0.70 for Cu, 3.75 for Ti and −1.96 for S. A line's dipole needn't follow from the mean Born charges, since their principal values run from 0.32 to 1.12 for Cu, from 2.72 to 4.38 for Ti and from −3.39 to −1.00 for S.", "An imaginary frequency means that in r²SCAN the crystal would distort along that vibration. Moving the atoms along the vibration at 53i cm⁻¹ would lower the space group to C2."]}, "run_times": {"this_property": ["r²SCAN DFPT Γ-point phonons, permittivity and Born charges with their ground state (8 atoms, 6×6×6 k-mesh, further k-points of its own for the field's response): 2.0 min on 16 vCPUs (Intel Xeon)."]}}